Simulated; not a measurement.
{"formula": "MgNbNi2Sn2", "space_group": "R3m", "property": "Mössbauer parameters", "of": {"nucleus": "119Sn"}, "method": {"name": "r²SCAN", "program": "dft", "known_error": "In our tests its isomer shifts missed 27 measured ones by 0.12 mm/s on average, and its splittings were typically a quarter off, and too large for tin(II)."}, "notes": ["The parameters are for atoms at rest. The splitting has the sign of eQVzz, for the excited nucleus's tabulated quadrupole moment Q of −132 mb (Stone, IAEA, INDC(NDS)-0833, 2021). A site's number counts its element's sites in the structure's order.", "The isomer shift is against CaSnO₃ or SnO₂, from the density at the nucleus by a straight line that is fitted to measured shifts. How well it ranks similar crystals hasn't been tested.", "Spin–orbit coupling is left out, which can move the gradients at and beside Sn. In our tests it moved some heavy elements' by next to nothing, and Bi's in Bi₂Se₃ by over half."], "structure": {"cell": {"a": 4.209, "c": 21.268}, "sites": [["Mg", "3a", 0, 0, 0], ["Nb", "3a", 0, 0, 0.4974], ["Ni", "3a", 0, 0, 0.1276], ["Ni", "3a", 0, 0, 0.6168], ["Sn", "3a", 0, 0, 0.2483], ["Sn", "3a", 0, 0, 0.7457]], "relaxed_in": "r²SCAN", "starting_structure": "a calculated one, made by putting other elements into a structure from the Materials Project or the Crystallography Open Database and relaxing it with the learned potential PET-OMat"}, "values": {"sites": {"Sn1": {"isomer_shift_mm_per_s": 1.61, "quadrupole_splitting_mm_per_s": -0.14, "Vzz_1e21_V_per_m2": 1.67, "asymmetry": 0, "Vzz_axis": "along c (towards a neighbouring Ni)"}, "Sn2": {"isomer_shift_mm_per_s": 1.55, "quadrupole_splitting_mm_per_s": 0.37, "Vzz_1e21_V_per_m2": -4.42, "asymmetry": 0, "Vzz_axis": "along c (towards a neighbouring Ni)"}}, "mean_isomer_shift_mm_per_s": 1.58}, "ground_state": {"method": "r²SCAN", "program": "dft", "energy_above_hull_meV_per_atom": 12, "magnetic_order": "none"}, "notes_on_the_results": {"notes": ["By Löwdin's projections, Sn1's valence shell holds 1.48 s and 3.29 p electrons, of which the p orbital along the axis of Vzz holds 1.11 electrons, and the two across it 1.09 each on average; Sn2's valence shell holds 1.48 s and 3.45 p electrons, of which the p orbital along the axis of Vzz holds 1.20 electrons, and the two across it 1.12 each on average. These counts move charge from anions to cations, so they compare only between sites with like neighbours, and to about 0.03 electron. So small an imbalance says little about the gradient. In a few test crystals an s electron was worth about +3.6 mm/s of shift, and a p electron −0.4."]}, "run_times": {"this_property": ["r²SCAN single point with electric field gradients (6 atoms, 4,000 k-points): 38 s on 16 vCPUs (AMD EPYC).", "r²SCAN single point with electric field gradients (6 atoms, 1,728 k-points): 23 s on 4 vCPUs (AMD EPYC).", "r²SCAN single point (6 atoms, 864 k-points): 42 s on 4 vCPUs (AMD EPYC).", "Together these used 14 vCPU-minutes."]}}